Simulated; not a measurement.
{"formula": "TiS3", "space_group": "P2_1/m", "property": "the electronic and static permittivities, Born charges and optical vibrations at Γ", "method": {"name": "the dielectric response, starting from the crystal as relaxed in PBE+D3", "program": "our DFT code", "as_run": ["Our DFT code calculated the response to a field and the vibrations at Γ by perturbation theory in PBE+D3, for the relaxed crystal."], "in_general": "Perturbation theory gives the electronic permittivity and, except in most magnets, the Born charges. Where it can't take the ground state's functional, another stands in. Harmonic vibrations give the ions' part. Against measurements, r²SCAN's electronic permittivity was typically 5% off (HSE06's 2%), at worst 31% high or 66% low, and the top frequency 3%. Across 120 crystals, r²SCAN's static permittivity was typically 4% off below 20, and 21% above. Our DFT code gives the electrons' response and force constants. A repeat uses VASP. Our own scripts take slopes where runs give only forces or Berry phases, impose symmetry and sum rules, find the modes, and apply Gonze and Lee's formulas.", "caveats": ["In our tests r²SCAN's ε∞ was 7% above measurement in GaAs, but 29% in Cu₂O, whose band edge has d states."]}, "notes": ["Our DFT code calculated the response to a field and the vibrations at Γ by perturbation theory in PBE+D3, for the relaxed crystal."], "caution": "Some of these results are doubtful; see the notes after them.", "structure": {"cell": {"a": 4.904, "b": 3.372, "c": 8.683, "beta": 97.2}, "sites": [["Ti", "2e", 0.2158, 0.25, 0.3449], ["S", "2e", 0.0351, 0.25, 0.8251], ["S", "2e", 0.618, 0.25, 0.831], ["S", "2e", 0.7379, 0.25, 0.4483]], "relaxed_in": "PBE+D3", "starting_structure": "a measured one from the Crystallography Open Database"}, "values": {"electronic_permittivity": null, "static_permittivity": null, "refractive_index": null, "birefringence": null, "lowest_optical_vibration_at_Γ_in_cm⁻¹": null, "highest_vibration_at_Γ_without_the_longitudinal_shift_in_cm⁻¹": null, "highest_vibration_at_Γ_with_the_longitudinal_shift_in_cm⁻¹": null}, "notes_on_the_results": {"notes": ["This tool's values are printed only as calculated, and are too unsure to count as results. In PBE+D3 the least direct gap is only 0.30 eV, which is under the limit that we set for relying on the response to a field.", "Electronic permittivity ε∞, with the ions held: 17.09 along b, and from 7.84 to 12.17 in the plane of a and c, with a mean of 12.36. Well below the gap and above the vibrations, the mean gives a refractive index of 3.516, and the birefringence is 1.334. Light that passes straight through the layers has indices of 3.488 and 4.134, which differ by 0.646. In PBE+D3, whose gaps are usually too narrow, the least direct gap is only 0.30 eV, so the index and the figures that follow from it may be too large. In our tests r²SCAN's ε∞ was 7% above measurement in GaAs, but 29% in Cu₂O, whose band edge has d states.", "Born charges in e, as means over directions: Ti +3.08 (principal values +1.41, +1.85 and +5.99), S1 −0.73 (principal values −1.48, −0.76 and +0.06), S2 −0.66 (principal values −1.59, −0.62 and +0.24), S3 −1.70 (principal values −2.92, −1.43 and −0.75).", "Static permittivity, with the ions free and the cell held: 28.6 along b, and from 8.18 to 13.2 in the plane of a and c, with a mean of 16.7. For a field straight across the layers it is 8.18. Of the 4.30 that the ions add to the mean, 3.43 comes from the vibration at 272 cm⁻¹ (kinetic energy 67% Ti and 33% S). The lowest vibration that adds 0.1 or more is at 84 cm⁻¹ (100% S), and adds 0.10. The polar vibrations' mean frequency, weighted by what each adds and taken over inverse squares, is 242 cm⁻¹.", "Optical vibrations at Γ, without the longitudinal shift, run from 80 to 538 cm⁻¹, and number 21. The lowest one's kinetic energy is 95% S, and the highest one's 96% S. With the field that a long polar wave brings, the highest frequency in any direction is 538 cm⁻¹."], "on_the_method": {"caveats": ["This tool's values are printed only as calculated, and are too unsure to count as results.", "In PBE+D3, whose gaps are usually too narrow, the least direct gap is only 0.30 eV, so the index and the figures that follow from it may be too large."]}}, "run_times": {"this_calculation": ["Our DFT code, PBE+D3 DFPT Γ-point phonons, permittivity and Born charges with their ground state (8 atoms, 288 k-points, 3,328-point k-mesh for the field's response in a reduced basis): 1.8 min on 16 vCPUs (AMD EPYC)."]}}